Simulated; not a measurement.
{"formula": "GaV2O6", "space_group": "Cm", "property": "piezoelectric response", "method": {"name": "r²SCAN+U (U = 1 eV on V), from the Berry phases and stresses of strained cells, the Born charges and the vibrations at Γ, at 0 K", "program": "dft", "known_error": "In our tests of r²SCAN on three crystals like wurtzite, d₃₃ was 2 to 20% from the measured one, and a soft crystal's coefficients, or those whose electrons' and atoms' parts largely cancel, can be much further off; none of those tests was on a magnet."}, "notes": ["The remaining notes are on the crystal's structure and ground state.", "r²SCAN+U can choose the wrong magnetic order, or give one to a crystal that really has none.", "A U can give moments to a compound with one d electron that really has none, as it does the metal SrVO₃, and VO₂, whose ions really pair."], "caution": "Some of these results are doubtful; see the notes after them.", "structure": {"cell": {"a": 9.725, "b": 3.319, "c": 6.968, "beta": 95.01}, "sites": [["Ga", "2a", 0, 0, 0], ["V", "2a", 0.2427, 0, 0.6736], ["V", "2a", 0.7269, 0, 0.294], ["O", "2a", 0.091, 0, 0.765], ["O", "2a", 0.1722, 0, 0.3825], ["O", "2a", 0.3675, 0, 0.8583], ["O", "2a", 0.5891, 0, 0.0893], ["O", "2a", 0.7855, 0, 0.5844], ["O", "2a", 0.8737, 0, 0.1889]], "relaxed_in": "r²SCAN+U (U = 1 eV on V)", "starting_structure": "a calculated one from the Alexandria database"}, "values": {"largest_longitudinal_e_C_per_m2": null, "largest_longitudinal_d_pC_per_N": null, "largest_shear_d_pC_per_N": null, "size_of_hydrostatic_d_pC_per_N": null, "largest_longitudinal_g_mV_m_per_N": null, "largest_thickness_coupling_k2_percent": null, "largest_shear_thickness_coupling_k2_percent": null, "largest_clamped_film_e31f_C_per_m2": null, "largest_harvesting_figure_GPa": null, "e_C_per_m2": null, "d_pC_per_N": null}, "ground_state": {"method": "r²SCAN+U", "program": "dft", "energy_above_hull_meV_per_atom": 79, "magnetic_order": "ferromagnetic", "kind_of_order_is_decided_in_this_method": false}, "notes_on_the_results": {"notes": ["No reliable coefficients were found. A vibration at Γ is imaginary, at 52i cm⁻¹, so in r²SCAN+U the crystal would distort, unless zero-point motion or heat holds it. The response to a strain is given only at a minimum. That vibration's kinetic energy is 51% Ga and 43% O. Moving the atoms along the vibration at 52i cm⁻¹ would lower the space group to P1.", "The remaining notes are on the crystal's structure and ground state.", "The magnetic order is undecided, since the lowest states are too close to rank with confidence.", "The gap depends on the order: in r²SCAN+U and on the same k-points, another state, with opposed spins and no net moment, has a gap that is 0.08 eV wider."]}, "run_times": {"this_property": ["r²SCAN+U finite-difference Γ-point phonons with their ground state (9 atoms, 384 k-points, spin-polarised): 12 min on 16 vCPUs (AMD EPYC).", "r²SCAN+U single point with Berry-phase polarisation, 37 runs (9 atoms, 726 k-points, spin-polarised): 55 s to 2.2 min each on 16 vCPUs (AMD EPYC), summing to 53 min.", "HSE06 single point (9 atoms, 80 k-points, spin-polarised): 2.7 min on 16 vCPUs (AMD EPYC).", "HSE06 DFPT permittivity and Born charges with their ground state (9 atoms, 80 k-points, spin-polarised): 22 min on 32 vCPUs (AMD EPYC).", "Together these used 30 vCPU-hours."]}}